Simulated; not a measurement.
{"formula": "HgZn3S4", "space_group": "P-43m", "property": "spin–orbit splittings at the band edges", "method": {"name": "r²SCAN with spin–orbit coupling", "program": "dft", "known_error": "In our tests on 11 semiconductors with no atom heavier than tellurium, r²SCAN's split-off energies were typically 5% under the measured ones (in Carrier and Wei, arXiv:cond-mat/0403409), while its gaps are usually too narrow, and its spin splittings have had only one test against measurement (Sakano et al., arXiv:1205.3005)."}, "notes": ["The bands, and so the gap, were made self-consistent with spin–orbit coupling, with no atom moved.", "The remaining notes are on the crystal's structure and ground state.", "The gap in r²SCAN is typically 20 to 30% too narrow, by our tests."], "structure": {"cell": {"a": 5.52}, "sites": [["Hg", "1a", 0, 0, 0], ["Zn", "3c", 0, 0.5, 0.5], ["S", "4e", 0.2644, 0.2644, 0.2644]], "relaxed_in": "r²SCAN", "starting_structure": "a calculated one from the Alexandria database"}, "values": {"r²SCAN_gap_without_the_coupling_eV": 1.73, "r²SCAN_gap_with_the_coupling_eV": 1.72, "valence_top_at": "Γ", "conduction_bottom_at": "Γ", "valence_split_off_energy_eV": 0.053, "valence_spin_splitting_meV": 0, "conduction_spin_splitting_meV": 0, "conduction_spin_splitting_coefficient_α_eV_Å": "under 0.05"}, "ground_state": {"method": "r²SCAN", "program": "dft", "energy_above_hull_meV_per_atom": 25, "magnetic_order": "none"}, "notes_on_the_results": {"notes": ["Without the coupling, the valence edge at Γ is a threefold level. With it, the edge there is fourfold, counting spins, and a twofold level lies 53 meV lower, which is the split-off energy.", "Without the coupling, the conduction edge isn't a threefold level that lies clear of the other bands, so it gets no split-off energy.", "Spins at the valence edge: the band's two branches lie within 1 meV of each other. At Γ the level is fourfold, or nearly, so no one linear coefficient describes it. In the directions that were tried, a step of 0.004 Å⁻¹ parts the two levels nearest the gap as an α of up to 0.06 eV Å would, which doesn't count.", "Spins at the conduction edge: the band's two branches lie within 1 meV of each other. Near Γ they have no splitting that is linear in k, or one with a coefficient under 0.05 eV Å."]}, "run_times": {"this_property": ["r²SCAN+SOC single point with band energies (8 atoms, 54 k-points, with a search for the band edges over many further k-points): 20 s on 16 vCPUs (AMD EPYC)."]}}